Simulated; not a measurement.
{"formula": "CePd2Al2", "space_group": "P4/nmm", "property": "a calculation that gave no result", "of": {"calculation": "magnetocrystalline anisotropy", "settings": {"functional": "r2SCAN", "self-consistent": false}}, "method": {"name": "magnetocrystalline anisotropy, for the crystal as relaxed in r²SCAN", "program": "dft"}, "notes": ["The remaining notes are on the crystal's structure and ground state.", "r²SCAN leaves the 4f electron of trivalent Ce at the Fermi level, which can make an insulator a metal. A partly filled 4f shell has several states in r²SCAN, and a calculation can end in one that is up to 0.1 eV per atom above the lowest.", "r²SCAN can give a metal moments that are too large, or that the real one lacks, and can choose the wrong order."], "caution": "The crystal's structure or ground state is in some doubt; see the notes after the results.", "structure": {"origin_choice": 2, "cell": {"a": 4.372, "c": 10.081}, "sites": [["Ce", "2c", 0.25, 0.25, 0.249], ["Pd", "2a", 0.75, 0.25, 0], ["Pd", "2c", 0.25, 0.25, 0.6305], ["Al", "2b", 0.75, 0.25, 0.5], ["Al", "2c", 0.25, 0.25, 0.877]], "relaxed_in": "r²SCAN", "starting_structure": "a measured one from the Crystallography Open Database"}, "ground_state": {"method": "r²SCAN", "program": "dft", "energy_above_hull_meV_per_atom": 5, "magnetic_order": "ferromagnetic", "kind_of_order_is_decided_in_this_method": false}, "notes_on_the_results": {"notes": ["The anisotropy is not settled, since the spins' response to spin–orbit coupling could not be solved.", "The remaining notes are on the crystal's structure and ground state.", "One compound that might be among its lowest competing phases, CePdAl (from the Materials Project, space group Pmmn, with 42 atoms in its primitive cell), went uncalculated, so the energy above the hull may be too low.", "The magnetic order is undecided, since the lowest states are too close to rank with confidence."]}, "run_times": {"this_calculation": ["r²SCAN single point with force-theorem magnetic anisotropy, stopped by an error (10 atoms, 216 k-points, spin-polarised): 2.0 min on 16 vCPUs (AMD EPYC)."]}}